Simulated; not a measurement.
{"formula": "PmBi2PuO8", "space_group": "C2/m", "property": "relaxed structure and formation energy", "method": {"name": "r²SCAN", "program": "our DFT code", "known_error": "On compounds of Pa to Cm in our tests, with or without rVV10, it missed over 50 measured formation enthalpies by 0.07 to 0.08 eV per atom and 147 volumes by 2.2% on average."}, "notes": ["A learned potential took the relaxation's first steps, and DFT finished it. No distortion of lower symmetry was looked for, except any that an order of spins or orbitals brings, so the crystal may be unstable against one.", "The values with spin–orbit coupling rest on a further run, with no atom moved and the spins started along c. All the others leave it out. Without spin–orbit coupling, the formation energy of a compound of Pb or Bi is probably too low.", "The hull is built from a list of measured and predicted phases of these elements, in the same method. Most of those were relaxed by a learned potential and then loosely by DFT, which in a few left the potential's cell as it was.", "The density takes Pm's mass number as 145.", "The density takes Pu's mass number as 244.", "A label such as O1 counts that element's sites, in the structure's order.", "Our list of phases has no other structure of this formula, so none was compared.", "Pm is calculated as trivalent, with its 4f electrons held in the core, so their moment and levels are left out. Its PAW file is pslibrary's, regenerated with an added f projector that was set by agreement with VASP.", "Holding 4f in the core leaves false steps in formation energy from one lanthanide to the next. In our tests against measurement, and relative to La₂O₃, the sesquioxides in plain r²SCAN are bound too weakly by 0.4 eV for each Pr, 0.25 for Nd and 0.1 for Sm, and too strongly by up to 0.1 for Tb to Er and 0.2 for Tm. Gd's and Lu's, with 4f in the valence, are 0.15 and 0.2 too weak on that scale. The steps are smaller in alloys. The energy above the hull mostly cancels these steps. A frozen 4f shell overstates the lanthanides' contraction. In our r²SCAN tests against measured cells, insulators' volumes were typically 2% too large with Pr or Nd and 1 to 2% too small with Dy to Tm, against 0.5% too large with Y, La or Lu.", "A partly filled 5f shell has several states in r²SCAN, and a calculation can end in one that is up to 0.1 eV per atom above the lowest, with another gap and another ranking of the magnetic orders.", "The moments on plutonium are the spins alone, without the orbital moment, which opposes the spin and is usually as large or larger. The real moments on plutonium, and their order, may be quite different, or they may vanish.", "Its gap is called direct or indirect in the zone of the magnetic cell, which is twice as large as the crystal's primitive cell and folds its bands. r²SCAN puts the filled 5f levels of plutonium too high and the empty ones too low, so the real gap may be much wider than r²SCAN's, as it was by 1.5 to 2 eV in our tests of three dioxides.", "The formation energy isn't corrected for spin–orbit coupling.", "With spin–orbit coupling a gap in r²SCAN is usually too narrow, unless the bands are inverted, so it needn't be nearer the real one than the gap without.", "Its values with spin–orbit coupling are our DFT code's without it, plus the changes that VASP finds in r²SCAN, since our DFT code can't add it with our PAW files that hold 4f electrons in the core.", "r²SCAN can choose the wrong magnetic order, or give one to a crystal that really has none."], "caution": "Some of these results are doubtful; see the notes after them.", "values": {"formation_energy_eV_per_atom": -2.187, "energy_above_hull_meV_per_atom": 96, "band_gap_eV": 1.22, "gap_is_direct": false, "least_direct_gap_eV": 1.29, "density_g_per_cm3": 7.72, "volume_Å3_per_atom": 16.77, "magnetic_order_without_4f_moments": "antiferromagnetic", "kind_of_order_is_decided_in_this_method": true, "net_moment_without_4f_moments_μB_per_formula_unit": 0.0, "band_gap_with_spin_orbit_eV": 0.98, "dimensions_of_bonding": 3, "is_polar": false, "nearest_neighbours_Å": {"Pu–O": 1.86, "Bi–O": 2.12, "Pm–O": 2.35}, "neighbours": {"Pm": "6 O (2 at 2.35, 2 at 2.37 and 2 at 2.39 Å) [PmO₆ octahedron, angles 70 to 110°]", "Bi": "6 O (3 at 2.12 to 2.18 and 3 at 2.67 to 2.78 Å) [BiO₃ trigonal pyramid]", "Pu": "6 O (2 at 1.86, 2 at 1.95 and 2 at 2.26 Å) [PuO₆ octahedron, uneven bonds, angles 80 to 100°]", "O1": "2 Bi at 2.18 Å and 1 Pm at 2.37 Å", "O2": "1 Pu at 1.86 Å and 2 Bi at 2.67 Å", "O3": "1 Pu at 1.95 Å, 1 Pm at 2.39 Å and 1 Bi at 2.78 Å", "O4": "1 Bi at 2.12 Å, 1 Pu at 2.26 Å and 1 Pm at 2.35 Å"}, "shortest_distances_of_other_pairs_Å": {"Bi–Bi": 3.37, "Pm–Pu": 3.55, "Bi–Pu": 3.97}, "lowest_mixture_of_other_formulas": [{"formula": "BiO2", "space_group": "C2/c", "share_of_atoms": 0.5, "formation_energy_eV_per_atom": -1.1, "structure_is_from": "the Materials Project"}, {"formula": "PmPuO4", "space_group": "R-3m", "share_of_atoms": 0.5, "formation_energy_eV_per_atom": -3.467, "structure_is_from": "Alexandria"}], "energy_above_that_mixture_meV_per_atom": 96}, "structure": {"cell": {"a": 7.566, "b": 7.5, "c": 7.099, "beta": 92.74}, "sites": [["Pm", "2a", 0, 0, 0], ["Bi", "4i", 0.4755, 0, 0.7628], ["Pu", "2c", 0, 0, 0.5], ["O", "4g", 0, 0.3154, 0], ["O", "4h", 0, 0.2482, 0.5], ["O", "4i", 0.164, 0, 0.296], ["O", "4i", 0.1948, 0, 0.7513]], "relaxed_in": "r²SCAN", "before_relaxation": {"source": "a calculated one from the Alexandria database", "space_group": "C2/m", "cell": {"a": 7.516, "b": 7.533, "c": 7.108, "beta": 91.32}, "sites": [["Pm", "2a", 0, 0, 0], ["Bi", "4i", 0.4857, 0, 0.7589], ["Pu", "2c", 0, 0, 0.5], ["O", "4g", 0, 0.3132, 0], ["O", "4h", 0, 0.2552, 0.5], ["O", "4i", 0.1715, 0, 0.288], ["O", "4i", 0.19, 0, 0.7384]]}}, "notes_on_the_results": {"notes": ["Through its 6 O, Pm shares edges with 2 Pu, and corners with 8 Bi. Through its 6 O, Bi shares edges with 2 Bi, and corners with 4 Pm and 4 Pu. Through its 6 O, Pu shares edges with 2 Pm, and corners with 8 Bi.", "The formation energy is relative to double hcp Pm, rhombohedral Bi, distorted δ-Pu (not its usual form, antiferromagnetic in r²SCAN, unlike the real metal) and O₂ molecules.", "Promethium and plutonium have no stable isotopes, so this crystal is radioactive.", "In VASP's r²SCAN, the gap with spin–orbit coupling is 0.98 eV, against 1.25 eV without it. Its band edges weren't searched for again with spin–orbit coupling, so its gap with that may be too wide. Its two gaps alone don't show whether spin–orbit coupling has inverted the bands."]}, "run_times": {"relaxation_and_ground_state": ["The learned potential PET-OMat, first guess at the structure, which DFT may not use (12 atoms): 8 s on 4 vCPUs (AMD EPYC).", "Our DFT code, r²SCAN single point, 8 runs: from 5 s (12 atoms, 45 k-points, light settings) to 16 s (24 atoms, 24 k-points, spin-polarised, light settings) on 4 vCPUs (AMD EPYC), summing to 94 s.", "Our DFT code, r²SCAN single point, 12 runs (spin-polarised): from 7 s (24 atoms, 3×3×3 k-mesh, light settings) to 50 s (24 atoms, 96 k-points) on 16 vCPUs, summing to 4.4 min.", "Our DFT code, r²SCAN relaxation (12 atoms, 96 k-points, spin-polarised, 14 steps): 2.3 min on 16 vCPUs (Intel Xeon).", "Our DFT code, r²SCAN single point with band energies, 2 runs (24 atoms, 96 k-points, spin-polarised): 28 s (bands at 43 k-points) and 50 s (bands at 12 k-points) on 16 vCPUs."]}}